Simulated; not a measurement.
{"formula": "TaW3", "space_group": "Immm", "property": "relaxed structure and formation energy", "method": {"name": "r²SCAN", "program": "dft", "known_error": "On alloys and other crystals with few anions or none in our tests, it missed measured formation enthalpies by 0.05 eV per atom and volumes by 1.5% on average. Its competing phases and elements may have used one too. Put on one zero, their energies agreed within 0.13 meV per atom in nine of ten, but about one magnetic run in fifty ended in another state."}, "notes": ["A learned potential took the relaxation's first steps, and DFT finished it. No distortion of lower symmetry was looked for, except any that an order of spins or orbitals brings, so the crystal may be unstable against one.", "The values with spin–orbit coupling rest on a further run, with no atom moved. All the others leave it out.", "The hull is built from a list of measured and predicted phases of these elements, in the same method. Most of those were relaxed by a learned potential and then loosely by DFT, which in a few left the potential's cell as it was.", "In our tests the cohesive energies of 22 transition metals missed by 0.4 eV per atom on average, and a compound carries its elements' errors in proportion.", "The states at the Fermi level are averaged over about 0.1 eV.", "A label such as W1 counts that element's sites, in the structure's order.", "The formation energy is relative to bcc Ta and bcc W."], "values": {"formation_energy_eV_per_atom": -0.092, "energy_above_hull_meV_per_atom": 5, "cohesive_energy_eV_per_atom": 8.06, "band_gap_eV": 0.0, "states_at_fermi_level_per_eV_per_atom": 0.34, "unenhanced_sommerfeld_coefficient_mJ_per_K2_per_mol_of_atoms": 0.8, "density_g_per_cm3": 18.62, "volume_Å3_per_atom": 16.33, "magnetic_order": "none", "formation_energy_with_spin_orbit_eV_per_atom": -0.092, "band_gap_with_spin_orbit_eV": 0.0, "states_at_fermi_level_with_spin_orbit_per_eV_per_atom": 0.33, "dimensions_of_bonding": 3, "is_polar": false, "nearest_neighbours_Å": {"W–W": 2.74, "Ta–W": 2.77}, "neighbours": {"Ta": "12 W (4 at 2.77, 4 at 2.80 and 4 at 3.17 Å) and 2 Ta at 3.20 Å", "W1": "10 W (4 at 2.74, 2 at 3.20 and 4 at 3.22 Å) and 4 Ta at 2.77 Å", "W2": "10 W (6 at 2.74 to 2.77 and 4 at 3.20 to 3.22 Å) and 4 Ta (2 at 2.80 and 2 at 3.17 Å)"}, "lowest_mixture_of_other_formulas": [{"formula": "TaW5", "space_group": "Cmmm", "share_of_atoms": 0.5, "formation_energy_eV_per_atom": -0.076, "structure_is_from": "Alexandria"}, {"formula": "TaW2", "space_group": "I4/mmm", "share_of_atoms": 0.5, "formation_energy_eV_per_atom": -0.119, "structure_is_from": "OQMD"}], "energy_above_that_mixture_meV_per_atom": 5}, "structure": {"cell": {"a": 3.196, "b": 4.516, "c": 9.052}, "sites": [["Ta", "2a", 0, 0, 0], ["W", "2c", 0.5, 0.5, 0], ["W", "4j", 0.5, 0, 0.2535]], "relaxed_in": "r²SCAN", "before_relaxation": {"source": "a calculated one from the Open Quantum Materials Database", "space_group": "Immm", "cell": {"a": 3.21, "b": 4.539, "c": 9.085}, "sites": [["Ta", "2a", 0, 0, 0], ["W", "2c", 0.5, 0.5, 0], ["W", "4j", 0.5, 0, 0.2534]]}}, "notes_on_the_results": {"notes": ["Another structure of this formula, one from the Materials Project in space group Fm-3m, lies 1 meV per atom above the crystal, which counts as a tie, and has nearly the same volume.", "The relaxed crystal is itself among the listed phases, one from OQMD.", "No lower state came from starting with parallel spins."]}, "run_times": {"relaxation_and_ground_state": ["The learned potential PET-MAD, first guess at the structure, which DFT may not use (4 atoms): 11 s on 4 vCPUs (AMD EPYC).", "r²SCAN single point, 4 runs (4 atoms): from 4 s (480 k-points, spin-polarised, light settings) to 9 s (128 k-points, spin-polarised) on 4 vCPUs, summing to 22 s.", "r²SCAN relaxation, 2 runs (4 atoms, 6 steps): 9 s (512 k-points) and 66 s (3,456 k-points) on 4 vCPUs (Intel Xeon).", "r²SCAN single point with band energies (4 atoms, 648 k-points, bands at 520 k-points): 9 s on 4 vCPUs (AMD EPYC 9R45).", "r²SCAN single point with density of states (4 atoms, 3,087 k-points): 36 s on 4 vCPUs (Intel Xeon Platinum 8488C).", "r²SCAN+SOC single point with density of states (4 atoms, 3,087 k-points): 17 s on 16 vCPUs (AMD EPYC).", "Together these used 15 vCPU-minutes."]}}